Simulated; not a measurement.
{"material": "amorphous SiO₂/largely crystalline HfO₂ with an oxide layer of 75% B and 25% Sm", "family": "dipole layers between amorphous silica and largely crystalline hafnia", "design": {"dopant": "Sm", "codopant": "B", "share": 75}, "added_cations_1e14_per_cm2": {"B": 5.44, "Sm": 1.81}, "method": "Learned potentials made this structure. NEP89 quenched the two films, and PET-MAD relaxed them, and then, with every mass set to 25 u, melted the middle of the stack at 5000 K, held it at 3200 K for 4.5 ps, cooled it to 1400 K in 9 ps and then to 100 K, and relaxed it. r²SCAN in our DFT code at 500 eV (PAW, Γ point, dipole correction) then relaxed it for up to 12 steps, towards 0.12 eV/Å. Atoms tagged 0 stayed where the potentials put them, and those tagged 2 moved as one body. The undoped stacks' and crystalline oxides' values were calculated beforehand in our DFT code, with the same PAW files. A threshold shift is the vacuum step of a blank, which is the same stack with a layer of HfO₂, less this stack's. The learned potential is poor for open 4f shells, so it melted Y in place of Sm, and only the DFT relaxation tells the two apart. There Sm is trivalent, with its 4f electrons held in the core, so their levels are left out of the gap.", "check_against_measurements": "This method missed its check: for six elements, differences between mean shifts were 0.32 V off, where 0.25 was allowed and predicting no change gives 0.44. That supports a large change's direction, and not its size. The other quantities are unchecked. No measured shift was compared for B. No measured shift was compared for Sm.", "limits": "There is no silicon channel, gate metal or fixed charge, and the layer was put at the interface by hand. The potentials have no explicit long-range electrostatics. PET-MAD's energies favour large dipoles more than r²SCAN's do, so it probably exaggerates differences between layers. The slab's free faces can set its gap. The melt's height is fixed by an assumed volume for each oxide, which the added thickness mostly repeats.", "note": "This is one small glass. Its step scatters from glass to glass by 0.6 to 1.2 V, depending on the layer, so only the mean of many is a prediction. A state's shares are as our DFT code divides it among the atoms, and another division would give other shares.", "caution": "Some of these results are doubtful; see the notes after them.", "zero_of_the_shifts": "The blank only adds HfO₂ to HfO₂, which should shift nothing, yet its vacuum step lies 0.26 ± 0.05 V from that of the stack with no layer, for an unknown cause. So the zero of these shifts is unsure by about that much, and those from the blank were mostly more negative than the measured ones. This layer's mean shift is negative from the blank and positive from the stack with no layer, so the calculation doesn't show which way it moves a threshold.", "threshold_shift_of_all_cells_V": {"mean": -0.208, "standard_error": 0.078, "cells": 127, "mean_from_the_stack_with_no_layer": 0.052}, "r2SCAN": {"vacuum_step_hafnia_less_silica_eV": -0.294, "slab_gap_eV": 3.976, "highest_filled_state_shares": {"O": 0.96, "Si": 0.0, "Hf": 0.04, "Sm": 0.0, "B": 0.0}, "lowest_empty_state_shares": {"O": 0.47, "Si": 0.0, "Hf": 0.52, "Sm": 0.01, "B": 0.0}, "threshold_shift_V": -1.324, "largest_force_left_eV_per_angstrom": 0.105, "dopants": {"B": {"effective_coordination_number": 2.93, "oxygen_bond_angstrom": 1.367, "share_of_its_oxygens_on_Si": 0.35, "share_of_its_oxygens_on_Hf": 0.53}, "Sm": {"effective_coordination_number": 4.54, "oxygen_bond_angstrom": 2.296, "share_of_its_oxygens_on_Si": 0.18, "share_of_its_oxygens_on_Hf": 0.73}}, "Si_O_Si_bridges": 42, "oxygens_on_one_Si": 12, "O_O_bonds": 0}, "structure_from_the_learned_potentials": {"cell_angstrom": [10.5, 10.5, 29.0], "elements": "O O O O O O Si Si O Si Si O Si Si O O O Si O O O O O Si O Si O O O O O O Si O O Si Si Si O Si O O O O Si O O O Si O O Si Si Si O Si O O O Si O Si O O O Si O O O Si O O O Hf O Hf O O Hf O O O O O Hf Hf O O O O O O Hf O Hf O O O O Hf O O O O O O Hf Hf Hf Hf O O Hf O O O Hf Hf O O O Hf O O O Hf Hf Hf O Hf O O O Hf Hf O O Hf O O O O O Hf Sm O O B B B O B B O O O O O O Sm B O O O", "tags": "01001011010111000000111110000110010111011001010100001110001000111111111121122112221212221211211211112221111212112222212221212222212112111211211111111111111111111111", "positions_angstrom": [[6.141, 8.973, 7.414], [8.821, 5.772, 12.27], [9.391, 1.949, 9.174], [10.166, 5.298, 6.368], [1.07, 7.873, 10.036], [6.963, 2.756, 8.526], [8.345, 3.21, 9.306], [4.929, 1.418, 14.651], [1.742, 6.793, 5.596], [4.524, 8.72, 10.549], [8.683, 5.002, 6.974], [8.418, 0.225, 11.141], [9.091, 4.192, 12.05], [3.356, 9.635, 15.957], [5.403, 3.307, 6.569], [3.148, 7.397, 7.773], [1.824, 9.548, 8.097], [3.17, 6.574, 6.368], [3.683, 3.306, 8.546], [4.172, 9.455, 9.163], [5.845, 9.448, 11.132], [0.12, 4.179, 11.585], [8.115, 8.143, 11.278], [3.512, 3.611, 10.132], [4.716, 7.141, 10.28], [0.199, 6.823, 6.118], [8.494, 9.266, 6.69], [4.538, 7.1, 5.64], [6.724, 8.22, 5.119], [3.324, 2.36, 11.14], [2.22, 4.598, 10.222], [7.877, 6.436, 6.753], [0.592, 8.653, 8.684], [2.341, 4.076, 12.847], [10.077, 9.801, 9.167], [9.01, 0.408, 9.638], [1.735, 7.982, 11.518], [7.178, 6.493, 14.657], [7.638, 0.006, 8.928], [7.613, 6.715, 11.806], [6.053, 1.109, 13.511], [3.407, 5.007, 6.62], [8.854, 4.558, 8.547], [1.739, 6.435, 12.102], [5.357, 8.448, 6.057], [8.879, 3.465, 13.494], [4.016, 9.436, 6.399], [1.733, 1.334, 12.911], [8.147, 7.855, 5.908], [7.968, 3.675, 6.289], [6.979, 1.038, 6.581], [7.304, 10.127, 7.402], [2.815, 2.489, 12.704], [5.425, 5.74, 10.012], [7.346, 9.66, 13.257], [4.506, 4.257, 7.535], [0.11, 7.644, 7.52], [5.345, 5.358, 8.449], [6.733, 6.954, 13.176], [3.329, 9.028, 7.847], [9.567, 7.525, 5.14], [6.842, 2.643, 6.916], [8.191, 3.497, 10.898], [8.548, 3.361, 15.849], [3.888, 2.357, 13.868], [7.395, 9.555, 11.647], [5.191, 5.565, 17.671], [3.778, 9.659, 17.53], [6.906, 5.926, 10.599], [1.558, 4.887, 11.66], [0.919, 8.835, 12.597], [3.205, 8.703, 11.505], [10.353, 3.621, 23.88], [2.673, 7.794, 17.93], [9.277, 7.826, 18.277], [10.351, 10.311, 22.354], [5.102, 9.193, 22.067], [6.836, 4.954, 20.232], [5.204, 6.048, 19.722], [5.101, 6.471, 21.868], [5.102, 3.941, 22.058], [6.849, 3.622, 23.877], [5.086, 2.55, 18.809], [8.601, 9.196, 22.061], [3.892, 2.073, 20.124], [6.851, 5.06, 22.348], [10.354, 6.427, 23.819], [10.349, 1.178, 23.831], [7.933, 2.69, 18.79], [1.6, 9.191, 22.062], [10.322, 5.325, 20.242], [3.468, 4.969, 20.149], [1.6, 7.719, 23.451], [3.763, 0.138, 20.055], [1.588, 5.012, 19.148], [8.602, 3.946, 22.065], [8.901, 0.149, 17.885], [4.361, 10.397, 14.962], [2.269, 5.836, 17.409], [5.39, 9.413, 19.045], [5.109, 1.22, 21.87], [8.601, 6.474, 21.865], [3.348, 8.867, 23.881], [6.847, 10.448, 20.143], [1.121, 9.065, 18.244], [3.03, 8.012, 15.835], [0.89, 10.343, 13.828], [1.601, 2.472, 23.456], [8.7, 4.458, 19.337], [5.101, 7.72, 23.454], [2.055, 2.825, 19.372], [1.275, 3.79, 15.414], [10.354, 5.058, 22.348], [3.352, 6.425, 23.823], [1.606, 6.468, 21.865], [10.35, 8.868, 23.878], [3.351, 10.305, 22.353], [7.461, 7.462, 17.615], [6.851, 6.428, 23.822], [6.852, 8.869, 23.88], [8.602, 1.226, 21.87], [0.048, 10.197, 17.009], [1.603, 3.939, 22.061], [6.56, 7.589, 19.41], [3.353, 3.619, 23.878], [3.352, 5.057, 22.348], [8.6, 7.724, 23.45], [5.103, 2.474, 23.452], [3.354, 1.177, 23.822], [8.609, 0.937, 19.651], [1.597, 1.219, 21.873], [4.117, 7.766, 19.292], [4.332, 5.291, 15.428], [6.852, 10.312, 22.355], [10.469, 3.016, 16.468], [10.128, 10.024, 20.253], [6.448, 9.159, 17.431], [8.602, 2.473, 23.457], [1.554, 7.026, 19.465], [10.27, 2.242, 19.872], [6.856, 1.179, 23.83], [0.793, 1.568, 17.798], [7.865, 5.394, 17.837], [10.447, 8.124, 19.753], [6.4, 3.403, 17.296], [10.155, 8.943, 15.416], [7.861, 0.733, 14.955], [7.072, 0.316, 13.899], [0.849, 2.166, 19.078], [5.099, 5.867, 16.31], [10.163, 1.145, 15.493], [9.853, 7.596, 15.215], [9.149, 0.826, 14.582], [4.751, 4.472, 10.752], [6.122, 6.796, 15.89], [9.613, 0.491, 13.373], [1.901, 10.35, 15.673], [0.219, 6.642, 14.99], [5.477, 2.151, 15.934], [2.195, 5.676, 15.122], [8.268, 3.902, 14.644], [8.424, 7.305, 15.364], [10.474, 4.238, 18.033], [7.314, 4.887, 14.615]]}, "structure_after_r2SCAN": {"cell_angstrom": [10.5, 10.5, 29.0], "elements": "O O O O O O Si Si O Si Si O Si Si O O O Si O O O O O Si O Si O O O O O O Si O O Si Si Si O Si O O O O Si O O O Si O O Si Si Si O Si O O O Si O Si O O O Si O O O Si O O O Hf O Hf O O Hf O O O O O Hf Hf O O O O O O Hf O Hf O O O O Hf O O O O O O Hf Hf Hf Hf O O Hf O O O Hf Hf O O O Hf O O O Hf Hf Hf O Hf O O O Hf Hf O O Hf O O O O O Hf Sm O O B B B O B B O O O O O O Sm B O O O", "tags": "01001011010111000000111110000110010111011001010100001110001000111111111121122112221212221211211211112221111212112222212221212222212112111211211111111111111111111111", "positions_angstrom": [[6.141, 8.973, 7.414], [8.841, 5.805, 12.234], [9.391, 1.949, 9.174], [10.166, 5.298, 6.368], [1.07, 7.883, 10.04], [6.963, 2.756, 8.526], [8.346, 3.21, 9.311], [4.939, 1.382, 14.65], [1.742, 6.793, 5.596], [4.524, 8.73, 10.559], [8.683, 5.002, 6.974], [8.413, 0.232, 11.139], [9.084, 4.212, 12.067], [3.32, 9.68, 16.017], [5.403, 3.307, 6.569], [3.148, 7.397, 7.773], [1.824, 9.548, 8.097], [3.17, 6.574, 6.368], [3.683, 3.306, 8.546], [4.172, 9.455, 9.163], [5.832, 9.472, 11.16], [0.129, 4.166, 11.661], [8.091, 8.152, 11.229], [3.494, 3.616, 10.133], [4.743, 7.158, 10.274], [0.199, 6.823, 6.118], [8.494, 9.266, 6.69], [4.538, 7.1, 5.64], [6.724, 8.22, 5.119], [3.322, 2.361, 11.136], [2.198, 4.6, 10.238], [7.877, 6.436, 6.753], [0.592, 8.653, 8.684], [2.382, 4.084, 12.853], [10.077, 9.801, 9.167], [9.012, 0.408, 9.642], [1.714, 8.002, 11.535], [7.175, 6.604, 14.651], [7.638, 0.006, 8.928], [7.612, 6.725, 11.782], [6.062, 1.035, 13.52], [3.407, 5.007, 6.62], [8.854, 4.558, 8.547], [1.711, 6.451, 12.114], [5.357, 8.448, 6.057], [8.786, 3.534, 13.51], [4.016, 9.436, 6.399], [1.774, 1.338, 12.952], [8.147, 7.855, 5.908], [7.968, 3.675, 6.289], [6.979, 1.038, 6.581], [7.304, 10.127, 7.402], [2.848, 2.491, 12.712], [5.425, 5.743, 10.013], [7.414, 9.638, 13.263], [4.506, 4.257, 7.535], [0.11, 7.644, 7.52], [5.345, 5.358, 8.449], [6.721, 6.971, 13.138], [3.329, 9.028, 7.847], [9.567, 7.525, 5.14], [6.842, 2.643, 6.916], [8.207, 3.506, 10.899], [8.522, 3.429, 15.871], [3.957, 2.37, 13.842], [7.394, 9.56, 11.65], [5.262, 6.018, 17.768], [3.684, 9.755, 17.601], [6.909, 5.907, 10.589], [1.561, 4.891, 11.692], [0.917, 8.894, 12.595], [3.204, 8.686, 11.509], [10.28, 3.752, 23.966], [2.609, 7.89, 18.036], [9.118, 7.95, 18.353], [10.278, 10.443, 22.44], [5.029, 9.325, 22.153], [6.757, 5.105, 20.306], [5.12, 6.23, 19.867], [5.028, 6.603, 21.954], [5.029, 4.073, 22.144], [6.777, 3.754, 23.963], [4.97, 2.704, 18.874], [8.528, 9.328, 22.147], [3.818, 2.23, 20.227], [6.778, 5.192, 22.434], [10.281, 6.559, 23.905], [10.276, 1.31, 23.917], [7.837, 2.796, 18.872], [1.528, 9.323, 22.148], [10.236, 5.412, 20.318], [3.405, 5.09, 20.232], [1.528, 7.851, 23.537], [3.704, 0.299, 20.124], [1.51, 5.102, 19.24], [8.529, 4.078, 22.151], [8.858, 0.285, 17.934], [4.32, 10.388, 14.973], [2.272, 5.91, 17.518], [5.297, 9.557, 19.16], [5.036, 1.352, 21.956], [8.528, 6.605, 21.951], [3.276, 8.999, 23.967], [6.768, 10.587, 20.223], [1.012, 9.134, 18.284], [3.04, 8.051, 15.92], [0.857, 10.385, 13.87], [1.528, 2.604, 23.542], [8.612, 4.554, 19.408], [5.028, 7.852, 23.54], [1.982, 2.93, 19.442], [1.226, 3.834, 15.449], [10.281, 5.19, 22.434], [3.279, 6.556, 23.909], [1.533, 6.6, 21.951], [10.277, 9.0, 23.964], [3.278, 10.437, 22.439], [7.283, 7.547, 17.74], [6.778, 6.56, 23.908], [6.779, 9.001, 23.966], [8.53, 1.358, 21.956], [-0.009, 10.306, 17.053], [1.53, 4.071, 22.147], [6.481, 7.771, 19.566], [3.28, 3.75, 23.964], [3.28, 5.189, 22.434], [8.528, 7.855, 23.536], [5.03, 2.606, 23.538], [3.281, 1.308, 23.908], [8.534, 1.038, 19.711], [1.525, 1.351, 21.959], [4.002, 7.931, 19.45], [4.448, 5.244, 15.649], [6.779, 10.443, 22.441], [10.423, 3.101, 16.533], [10.034, 10.113, 20.328], [6.33, 9.265, 17.527], [8.529, 2.605, 23.543], [1.445, 7.11, 19.516], [10.202, 2.315, 19.904], [6.783, 1.31, 23.916], [0.772, 1.65, 17.846], [7.836, 5.49, 17.893], [10.339, 8.233, 19.788], [6.275, 3.543, 17.283], [10.105, 9.075, 15.406], [7.876, 0.719, 14.978], [7.107, 0.284, 13.921], [0.794, 2.252, 19.127], [5.139, 6.072, 16.385], [10.155, 1.237, 15.512], [9.829, 7.719, 15.216], [9.15, 0.914, 14.595], [4.726, 4.491, 10.75], [6.09, 6.983, 15.831], [9.626, 0.64, 13.372], [1.869, 10.385, 15.705], [0.234, 6.782, 15.038], [5.487, 2.087, 15.944], [2.235, 5.744, 15.19], [8.224, 3.986, 14.678], [8.425, 7.41, 15.297], [10.43, 4.323, 18.093], [7.295, 4.995, 14.69]]}, "notes_on_the_results": {"known_limit": "Where our DFT code holds a lanthanide's 4f shell in the core, it uses pslibrary's PAW files with an added f projector. That projector was set by agreement with VASP, so a repeat in VASP isn't wholly independent. "}, "run_times": ["melt and quench of 2 cells with the learned potential PET-MAD, 64 runs (164 atoms): 2,184 to 7,458 s each on 4 vCPUs (AMD EPYC, Intel Xeon).", "r²SCAN relaxation in our DFT code, 128 runs (164 atoms): 127 to 865 s each on 16 vCPUs (AMD EPYC, Intel Xeon).", "HSE06 single point in our DFT code, 4 runs (164 atoms): 640 to 742 s each on 16 vCPUs (AMD EPYC, Intel Xeon)."]}